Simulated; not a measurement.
{"formula": "Sb2I2F11", "space_group": "C2", "property": "Bader charges", "method": {"name": "r²SCAN+rVV10, with Bader's analysis of the density", "program": "our DFT code", "known_error": "In our tests on over 100 crystals, our DFT code's and VASP's mean charges of an element differed by 0.01 e in the median, and by about 0.3 e at most, in perchlorates, where our DFT code's match a calculation with all the electrons."}, "notes": ["Sites are numbered by element in the order of the structure's list, and are given only where an element's atoms differ by 0.05 e or more.", "A Bader charge is not an oxidation state: in a salt it's usually smaller, and in an alloy it also counts how the atoms share the space.", "Our own script averages the atoms' charges, and gives any maximum of the density on a bond between two like atoms of a non-metal or metalloid to those atoms.", "Electrons between the atoms, as in an electride, count as an atom's unless the density has a maximum there.", "The values leave out spin–orbit coupling."], "caution": "The crystal's structure or ground state is in some doubt; see the notes after the results.", "values": {"mean_charges_e": {"Sb": 3.39, "I": 0.49, "F": -0.71}, "charges_of_unlike_sites_e": {"F1": -0.75, "F2": -0.7, "F3": -0.69, "F4": -0.7, "F5": -0.69, "F6": -0.73}, "mean_basin_volumes_Å3": {"Sb": 8.3, "I": 35.3, "F": 15.5}}, "structure": {"cell": {"a": 13.114, "b": 8.446, "c": 4.913, "beta": 108.94}, "sites": [["Sb", "4c", 0.1514, 0, 0.9808], ["I", "4c", 0.0639, 0.492, 0.3411], ["F", "2a", 0, 0.0375, 0], ["F", "4c", 0.0945, 0.8181, 0.7692], ["F", "4c", 0.1082, 0.1258, 0.6507], ["F", "4c", 0.1833, 0.8779, 0.317], ["F", "4c", 0.19, 0.1818, 0.2078], ["F", "4c", 0.2059, 0.4803, 0.0308]], "relaxed_in": "r²SCAN+rVV10", "starting_structure": "a calculated one from the Materials Project"}, "ground_state": {"method": "r²SCAN+rVV10", "program": "our DFT code", "energy_above_hull_meV_per_atom": 6, "magnetic_order": "none"}, "notes_on_the_results": {"notes": ["The remaining notes are on the crystal's structure and ground state.", "In our runs, under 1% of the halogen-rich crystals that began from a measured structure were metals without moments. So the real crystal may distort, split its valences or take moments, and have a gap, though HSE06 seldom opened one in such a metal's own structure."]}, "run_times": {"this_property": ["Our DFT code, r²SCAN+rVV10 single point with Bader charges (15 atoms, 360 k-points): 29 s on 16 vCPUs (AMD EPYC)."]}}